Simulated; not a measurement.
{"formula": "C15H20N2O3", "space_group": "Cc", "property": "orbital make-up of the electronic states", "method": {"name": "r²SCAN+rVV10, with Löwdin's projections of the states", "program": "our DFT code", "known_error": "In our tests on 61 crystals, our DFT code and VASP agreed within 0.05 eV on a centre and 1 point on a share nine times in ten, but another choice of orbitals often changes a share by 10 to 60% of itself, and typically moves a centre by 0.1 eV, or by 0.3 for an early metal's d and 0.7 for a metal's p."}, "notes": ["Our DFT code projects the states on free atoms' orbitals, made orthogonal by Löwdin's method, and our own script averages over energy, so counts and shares are approximate.", "A shell's centre is the mean energy of the middle 80% of its filled states, over all its element's atoms, and its marks are the means around their 10% and 90% points. Its count includes its share of the bonds, so a formally empty shell has one too.", "What a shell has below the lowest energy that is counted, as in the 2s bands of N, O and F, is left out, so its count can be short.", "Energies are from the valence-band top, and states are counted down to −12 eV. A shell may have gaps between its marks, so its centre is a mean and needn't be a level. Weight in a distant band can pull a mark far out, and the centre too.", "The shares of the highest filled and the lowest empty state are means over any states that are degenerate with them. Those within 0.3 eV can differ, since a flatter band nearby can outweigh that state.", "The rest of the states lies in shells that aren't named, such as most elements' outer s, or in no orbital, as between the atoms.", "The remaining notes are on the crystal's structure and ground state.", "In a crystal of molecules, the gap in r²SCAN+rVV10 was typically 35 to 45% narrower than by G₀W₀ in our tests."], "values": {"filled_shells": {"C 2p": {"electrons_per_atom": 2.8, "centre_eV": -4.81, "lower_mark_eV": -8.9, "upper_mark_eV": -1.2}, "H 1s": {"electrons_per_atom": 0.6, "centre_eV": -5.59, "lower_mark_eV": -9.4, "upper_mark_eV": -3.0}, "O 2p": {"electrons_per_atom": 4.9, "centre_eV": -2.86, "lower_mark_eV": -7.1, "upper_mark_eV": -0.6}, "N 2p": {"electrons_per_atom": 3.2, "centre_eV": -5.44, "lower_mark_eV": -9.9, "upper_mark_eV": -0.2}}, "shares_within_0.3_eV_of_the_valence_band_top_percent": {"N 2p": 50, "C 2p": 34, "H 1s": 10, "O 2p": 4, "the rest": 1}, "shares_within_0.3_eV_of_the_conduction_band_bottom_percent": {"C 2p": 76, "N 2p": 11, "O 2p": 5, "H 1s": 3, "the rest": 6}, "shares_of_the_highest_filled_state_percent": {"N 2p": 48, "C 2p": 37, "H 1s": 11, "O 2p": 3, "the rest": 1}, "shares_of_the_lowest_empty_state_percent": {"C 2p": 66, "N 2p": 18, "O 2p": 6, "H 1s": 5, "the rest": 5}}, "structure": {"cell": {"a": 6.545, "b": 12.605, "c": 16.529, "beta": 94.12}, "sites": [["C", "4a", 0, 0.0566, 0], ["C", "4a", 0.0104, 0.374, 0.2728], ["C", "4a", 0.0484, 0.3854, 0.3546], ["C", "4a", 0.0642, 0.3381, 0.9225], ["C", "4a", 0.0972, 0.3406, 0.7775], ["C", "4a", 0.1372, 0.3979, 0.5245], ["C", "4a", 0.1648, 0.3323, 0.007], ["C", "4a", 0.1839, 0.3313, 0.8562], ["C", "4a", 0.2504, 0.4069, 0.3879], ["C", "4a", 0.2674, 0.1368, 0.3293], ["C", "4a", 0.2912, 0.1298, 0.1782], ["C", "4a", 0.3554, 0.4034, 0.2509], ["C", "4a", 0.3537, 0.1469, 0.4081], ["C", "4a", 0.3868, 0.1423, 0.2628], ["C", "4a", 0.4039, 0.4165, 0.3319], ["H", "4a", 0.0618, 0.0687, 0.8522], ["H", "4a", 0.06, -0.0094, 0.9664], ["H", "4a", 0.0265, 0.4632, 0.5235], ["H", "4a", 0.0568, 0.3236, 0.5108], ["H", "4a", 0.0559, 0.1649, 0.5869], ["H", "4a", 0.1034, 0.1248, 0.9978], ["H", "4a", 0.1036, 0.1248, 0.3184], ["H", "4a", 0.1303, 0.3681, 0.1593], ["H", "4a", 0.1265, 0.1449, 0.176], ["H", "4a", 0.1919, 0.3327, 0.7265], ["H", "4a", 0.2114, 0.392, 0.5853], ["H", "4a", 0.2574, 0.1445, 0.4588], ["H", "4a", 0.2953, 0.1556, 0.5934], ["H", "4a", 0.3468, 0.3183, 0.8683], ["H", "4a", 0.312, 0.0488, 0.156], ["H", "4a", 0.3578, 0.1843, 0.1361], ["H", "4a", 0.3596, 0.143, 0.7441], ["H", "4a", 0.4232, 0.1231, 0.8933], ["H", "4a", 0.4702, 0.4062, 0.2068], ["H", "4a", 0.4951, 0.4691, 0.5625], ["O", "4a", 0.0515, 0.3445, 0.0656], ["O", "4a", 0.1752, 0.1529, 0.6252], ["O", "4a", 0.3546, 0.3173, 0.0145], ["N", "4a", 0.1618, 0.3828, 0.2218], ["N", "4a", 0.2939, 0.4169, 0.4679]], "relaxed_in": "r²SCAN+rVV10", "starting_structure": "a measured one from the Crystallography Open Database"}, "ground_state": {"method": "r²SCAN+rVV10", "program": "our DFT code", "energy_above_hull_meV_per_atom": 134, "magnetic_order": "none"}, "notes_on_the_results": {"notes": ["The remaining notes are on the crystal's structure and ground state.", "Its volume ends 6% smaller than in the measured structure from which it began. The calculation leaves out thermal and zero-point expansion."]}, "run_times": {"this_property": ["Our DFT code, r²SCAN+rVV10 single point with density of states (80 atoms, 75 k-points, 400-point k-mesh for the density of states): 9.6 min on 16 vCPUs (Intel Xeon)."]}}